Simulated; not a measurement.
{"material": "amorphous Be₂Nb₂O₇ on Si", "family": "amorphous insulators on silicon, germanium and other cubic channels", "design": {"channel": "Si", "host": "Nb", "guest": "Be", "share": 0.5, "nitrogen": 0}, "what": "one periodic stack of amorphous Be₂Nb₂O₇ and Si(001), with two interfaces", "formula": "Be22Nb22O93Si88", "method": "A stack is periodic, with two abrupt interfaces on Si(001), and has no native oxide, interlayer, hydrogen or fixed charge. The insulator has just enough extra anions to take the electrons of the faces' cut bonds. The insulator was melted and quenched between the faces by the learned potential PET-MAD, with every mass set to 25 u, under restraints that keep the channel whole, its back bonds free of anions, the anions apart and the film unpolarised. Then r²SCAN relaxed it for up to about eight steps at one k-point, with the channel's inner planes held, and lined up the two sides by the potentials at their atoms. The insulator's edges are medians over 6 cells of the glass alone, which PET-MAD quenched and r²SCAN relaxed. They are from PBE0 with 1/ε∞ of exact exchange, in one snapshot of PET-MAD's zero-point and 300 K vibrations. The channel's edges are HSE06's at r²SCAN's lattice, with the valence edge raised as spin–orbit coupling raises r²SCAN's. The code is our DFT code, but for the channel's lattice and spin–orbit shift and the glass's ε∞, which are VASP's.", "check_against_measurements": {"summary": "This method failed its check, against internal photoemission from one group on 12 channels and photoemission from seven groups on silicon. Between channels, a change in the insulator's conduction edge over the channel's valence edge was 0.68 eV off (root mean square), where 0.5 was allowed and predicting no change gives 0.70. A change of insulator was 0.69 eV off for electrons, against 0.64, and 0.87 for holes, against 0.92. Without silica, both were about twice as far off as predicting no change. Against internal photoemission, the conduction edges of insulators other than silica lay 0.5 eV too low on silicon, on average, and 0.5 eV too high on germanium. Barriers for holes were 0.7 eV too high on average, and Al₂O₃'s and HfO₂'s on silicon 0.9 to 2.3 eV too high. Nine of the alloy channels weren't compared, SiGe among them. The channel's gap, which the barrier for electrons subtracts, is unchecked, as are the density, the permittivity and the bonds.", "properties": {}}, "caveats": ["The potential feels no long-range field, and it sets where the ions near the interface end up, and so the interface's dipole. Melting eight pairs again in r²SCAN moved their mean barriers by up to 0.7 eV, and the standard errors leave that out.", "A stack has a gap if r²SCAN gives it over 0.3 eV at its one k-point. The others are averaged in, and the mean is unsound if they are the majority.", "By our own rule, a cell is partly crystallised if its cations' strongest Bragg peak is over half a perfect crystal's. Glassy ones have 0.15 to 0.4 of it, and some lie between.", "The hybrid's gaps of these glasses can miss those of real films by about 2 eV either way. Silica's is 9.9 eV against a measured 8.9 (Afanas'ev and Stesmans, 2000)."], "this_stack": {"electron_barrier_ev": 0.576, "hole_barrier_ev": 3.862, "r2scan_gap_at_one_k_point_ev": 0.494}, "mean_of_all_stacks": {"electron_barrier_ev": null, "hole_barrier_ev": null, "percent_with_a_gap": 30.0}, "partly_crystallised": false, "strongest_bragg_peak_of_the_cations": 0.189, "mean_atom_of_the_channel_faces": {"bonds_to_insulator_anions": 2.0, "bonds_to_insulator_cations": 0.0, "bonds_along_the_face": 0.0, "share_with_under_four_bonds": 0.0}, "largest_force_left_ev_angstrom": 0.457, "quench_ps": 15.0, "structure_from_learned_potential": {"lattice_angstrom": [[10.88, 0.0, 0.0], [0.0, 10.88, 0.0], [0.0, 0.0, 30.734]], "sites_fractional": [["Si", 0.972, 0.9683, 0.4477], ["Si", 0.2658, 0.2679, 0.438], ["Si", 0.0206, 0.5374, 0.4408], ["Si", 0.237, 0.7315, 0.448], ["Si", 0.5169, 0.0234, 0.4408], ["Si", 0.7206, 0.226, 0.4381], ["Si", 0.4594, 0.4859, 0.448], ["Si", 0.76, 0.7662, 0.4402], ["Si", 0.1191, 0.38, 0.3988], ["Si", 0.3747, 0.1262, 0.396], ["Si", 0.1262, 0.8752, 0.4033], ["Si", 0.3683, 0.6253, 0.3989], ["Si", 0.6146, 0.3824, 0.4015], ["Si", 0.8732, 0.1175, 0.3998], ["Si", 0.6209, 0.8769, 0.3974], ["Si", 0.8741, 0.6312, 0.3962], ["Si", 0.997, 0.248, 0.3557], ["Si", 0.2472, 0.9973, 0.3554], ["Si", 0.0044, 0.7544, 0.3543], ["Si", 0.2474, 0.4999, 0.3537], ["Si", 0.5007, 0.2541, 0.3537], ["Si", 0.7494, 0.9982, 0.3534], ["Si", 0.4968, 0.7483, 0.3549], ["Si", 0.7476, 0.4985, 0.3555], ["Si", 0.125, 0.125, 0.3097], ["Si", 0.375, 0.375, 0.3097], ["Si", 0.125, 0.625, 0.3097], ["Si", 0.375, 0.875, 0.3097], ["Si", 0.625, 0.125, 0.3097], ["Si", 0.875, 0.375, 0.3097], ["Si", 0.625, 0.625, 0.3097], ["Si", 0.875, 0.875, 0.3097], ["Si", 0.0, 0.0, 0.2655], ["Si", 0.25, 0.25, 0.2655], ["Si", 0.0, 0.5, 0.2655], ["Si", 0.25, 0.75, 0.2655], ["Si", 0.5, 0.0, 0.2655], ["Si", 0.75, 0.25, 0.2655], ["Si", 0.5, 0.5, 0.2655], ["Si", 0.75, 0.75, 0.2655], ["Si", 0.125, 0.375, 0.2212], ["Si", 0.375, 0.125, 0.2212], ["Si", 0.125, 0.875, 0.2212], ["Si", 0.375, 0.625, 0.2212], ["Si", 0.625, 0.375, 0.2212], ["Si", 0.875, 0.125, 0.2212], ["Si", 0.625, 0.875, 0.2212], ["Si", 0.875, 0.625, 0.2212], ["Si", 0.0, 0.25, 0.177], ["Si", 0.25, 0.0, 0.177], ["Si", 0.0, 0.75, 0.177], ["Si", 0.25, 0.5, 0.177], ["Si", 0.5, 0.25, 0.177], ["Si", 0.75, 0.0, 0.177], ["Si", 0.5, 0.75, 0.177], ["Si", 0.75, 0.5, 0.177], ["Si", 0.125, 0.125, 0.1327], ["Si", 0.375, 0.375, 0.1327], ["Si", 0.125, 0.625, 0.1327], ["Si", 0.375, 0.875, 0.1327], ["Si", 0.625, 0.125, 0.1327], ["Si", 0.875, 0.375, 0.1327], ["Si", 0.625, 0.625, 0.1327], ["Si", 0.875, 0.875, 0.1327], ["Si", 0.9943, 0.0051, 0.0907], ["Si", 0.2538, 0.2468, 0.089], ["Si", 0.9992, 0.5006, 0.0869], ["Si", 0.249, 0.7493, 0.0883], ["Si", 0.5007, 0.9981, 0.0883], ["Si", 0.7491, 0.2504, 0.0877], ["Si", 0.4969, 0.501, 0.089], ["Si", 0.7559, 0.7437, 0.0887], ["Si", 0.1294, 0.3735, 0.0461], ["Si", 0.375, 0.1191, 0.0431], ["Si", 0.1182, 0.8793, 0.0491], ["Si", 0.3683, 0.6201, 0.0437], ["Si", 0.621, 0.3749, 0.0448], ["Si", 0.8704, 0.1224, 0.0437], ["Si", 0.6265, 0.8674, 0.0475], ["Si", 0.8784, 0.6234, 0.0395], ["Si", 0.0226, 0.2303, 0.0052], ["Si", 0.2196, 0.0166, 0.003], ["Si", 0.9866, 0.7804, 0.0004], ["Si", 0.2678, 0.4719, 0.9984], ["Si", 0.4788, 0.2661, 0.0011], ["Si", 0.7645, 0.9703, 0.0021], ["Si", 0.5103, 0.7339, 0.0039], ["Si", 0.7183, 0.5219, 0.0004], ["O", 0.294, 0.1604, 0.6102], ["Nb", 0.9846, 0.0485, 0.6751], ["O", 0.1055, 0.8957, 0.8885], ["O", 0.9743, 0.6839, 0.7314], ["O", 0.7778, 0.1279, 0.8028], ["O", 0.3354, 0.6878, 0.6652], ["O", 0.5942, 0.1085, 0.7404], ["Be", 0.3919, 0.6497, 0.5209], ["O", 0.851, 0.0919, 0.7196], ["Be", 0.2017, 0.1967, 0.7285], ["O", 0.73, 0.9173, 0.6272], ["O", 0.9707, 0.974, 0.8278], ["O", 0.0657, 0.6981, 0.6459], ["O", 0.0776, 0.161, 0.5634], ["O", 0.9966, 0.1309, 0.8917], ["Nb", 0.6711, 0.7215, 0.7487], ["O", 0.071, 0.7659, 0.9579], ["O", 0.1859, 0.5214, 0.6194], ["O", 0.5941, 0.6881, 0.8016], ["O", 0.0609, 0.9875, 0.6211], ["Nb", 0.4536, 0.154, 0.6001], ["O", 0.1555, 0.8065, 0.7182], ["O", 0.7544, 0.2084, 0.914], ["Be", 0.3546, 0.5877, 0.806], ["O", 0.9274, 0.3572, 0.5417], ["O", 0.8757, 0.0751, 0.5619], ["Nb", 0.0215, 0.7643, 0.8573], ["O", 0.611, 0.6269, 0.9867], ["O", 0.5702, 0.1972, 0.8631], ["O", 0.6932, 0.7049, 0.4806], ["O", 0.9695, 0.5875, 0.5729], ["O", 0.9492, 0.4923, 0.4852], ["O", 0.7431, 0.7329, 0.6858], ["O", 0.7027, 0.9552, 0.8692], ["O", 0.8171, 0.5131, 0.6476], ["Be", 0.0691, 0.0323, 0.8638], ["O", 0.3103, 0.6596, 0.7663], ["Nb", 0.9019, 0.2287, 0.5851], ["Be", 0.0772, 0.7483, 0.7563], ["O", 0.5135, 0.0427, 0.6535], ["Be", 0.0221, 0.7654, 0.6891], ["O", 0.1266, 0.631, 0.4598], ["O", 0.7863, 0.2865, 0.4789], ["O", 0.4554, 0.4881, 0.8027], ["Nb", 0.0368, 0.972, 0.5597], ["Be", 0.636, 0.7229, 0.5236], ["O", 0.3721, 0.3661, 0.9896], ["O", 0.5335, 0.2129, 0.9561], ["Nb", 0.2359, 0.2051, 0.5423], ["O", 0.5127, 0.3059, 0.6245], ["Nb", 0.9087, 0.2658, 0.9072], ["O", 0.1855, 0.1074, 0.845], ["Be", 0.0212, 0.4774, 0.8504], ["O", 0.6859, 0.3031, 0.6919], ["Nb", 0.2318, 0.2543, 0.8252], ["O", 0.3669, 0.368, 0.4544], ["Be", 0.2488, 0.4849, 0.5766], ["O", 0.5914, 0.5569, 0.6523], ["O", 0.1504, 0.3951, 0.8577], ["O", 0.9148, 0.3967, 0.8701], ["Nb", 0.3256, 0.7629, 0.7208], ["O", 0.1662, 0.2669, 0.7707], ["O", 0.7357, 0.4738, 0.9497], ["O", 0.9692, 0.3074, 0.9643], ["O", 0.5176, 0.7205, 0.7161], ["O", 0.4519, 0.528, 0.9193], ["O", 0.4651, 0.5526, 0.494], ["Be", 0.9623, 0.4936, 0.5375], ["O", 0.2534, 0.9432, 0.957], ["Nb", 0.0093, 0.5088, 0.6379], ["Be", 0.7733, 0.8469, 0.5855], ["O", 0.5332, 0.7875, 0.6315], ["O", 0.9034, 0.8445, 0.5668], ["O", 0.494, 0.7473, 0.5408], ["Nb", 0.6006, 0.0997, 0.9144], ["O", 0.637, 0.317, 0.7826], ["O", 0.1128, 0.1065, 0.7064], ["Be", 0.7244, 0.6165, 0.6588], ["O", 0.6269, 0.481, 0.8561], ["O", 0.0115, 0.3565, 0.6168], ["Nb", 0.6168, 0.5538, 0.9114], ["O", 0.1213, 0.1243, 0.989], ["Be", 0.5814, 0.9234, 0.6277], ["O", 0.393, 0.2229, 0.7995], ["Be", 0.1436, 0.8669, 0.9353], ["O", 0.4468, 0.7996, 0.9639], ["Nb", 0.6614, 0.3884, 0.6428], ["O", 0.2282, 0.3685, 0.5517], ["O", 0.6206, 0.124, 0.4556], ["O", 0.872, 0.8727, 0.9878], ["Nb", 0.2199, 0.7073, 0.6075], ["O", 0.6508, 0.7146, 0.9015], ["O", 0.237, 0.9979, 0.5413], ["Be", 0.501, 0.6834, 0.6637], ["O", 0.1115, 0.7877, 0.5651], ["Be", 0.5637, 0.7463, 0.5863], ["O", 0.7451, 0.3083, 0.5975], ["O", 0.0303, 0.4719, 0.6976], ["O", 0.2192, 0.5085, 0.9495], ["Be", 0.8814, 0.3658, 0.4954], ["O", 0.3075, 0.7635, 0.4943], ["O", 0.4555, 0.969, 0.4853], ["O", 0.5065, 0.9835, 0.5763], ["Be", 0.7267, 0.8144, 0.88], ["O", 0.8641, 0.866, 0.4557], ["O", 0.3647, 0.3452, 0.8701], ["Nb", 0.9277, 0.5116, 0.7473], ["O", 0.3381, 0.1909, 0.7123], ["O", 0.4198, 0.1925, 0.5419], ["O", 0.05, 0.6085, 0.8761], ["Be", 0.7956, 0.8513, 0.6654], ["Be", 0.3935, 0.9104, 0.9424], ["O", 0.0911, 0.7648, 0.8041], ["O", 0.6916, 0.0096, 0.959], ["O", 0.3235, 0.834, 0.5941], ["Be", 0.9821, 0.7271, 0.5681], ["Nb", 0.7576, 0.2127, 0.7458], ["O", 0.0013, 0.5098, 0.7988], ["O", 0.8473, 0.7809, 0.8552], ["O", 0.3848, 0.9274, 0.7335], ["O", 0.3026, 0.6119, 0.8525], ["O", 0.4658, 0.998, 0.914], ["Nb", 0.4553, 0.0723, 0.7114], ["O", 0.7571, 0.5714, 0.7521], ["O", 0.2087, 0.2016, 0.4813], ["O", 0.9054, 0.1714, 0.6441], ["O", 0.9285, 0.8796, 0.6823], ["Nb", 0.3839, 0.9072, 0.5376], ["Nb", 0.8058, 0.9682, 0.8183], ["O", 0.0244, 0.9917, 0.4962], ["O", 0.3061, 0.6069, 0.5622], ["O", 0.6953, 0.7383, 0.5691], ["Nb", 0.5188, 0.3179, 0.8235], ["Be", 0.5724, 0.5581, 0.8167], ["O", 0.7503, 0.8667, 0.77], ["Nb", 0.283, 0.487, 0.891], ["O", 0.8705, 0.3399, 0.7484]]}, "structure_after_r2scan": {"lattice_angstrom": [[10.88, 0.0, 0.0], [0.0, 10.88, 0.0], [0.0, 0.0, 30.734]], "sites_fractional": [["Si", 0.9757, 0.9706, 0.4465], ["Si", 0.2695, 0.2712, 0.4363], ["Si", 0.022, 0.5372, 0.4401], ["Si", 0.2398, 0.7275, 0.4456], ["Si", 0.5191, 0.0279, 0.4376], ["Si", 0.7244, 0.2263, 0.4388], ["Si", 0.4656, 0.485, 0.4461], ["Si", 0.7632, 0.7685, 0.4393], ["Si", 0.1195, 0.3804, 0.3986], ["Si", 0.3757, 0.1297, 0.3943], ["Si", 0.1298, 0.8762, 0.4034], ["Si", 0.3722, 0.6233, 0.3979], ["Si", 0.6192, 0.3817, 0.4017], ["Si", 0.8758, 0.1198, 0.4002], ["Si", 0.622, 0.8767, 0.3968], ["Si", 0.8752, 0.6312, 0.3962], ["Si", 0.9978, 0.2485, 0.3552], ["Si", 0.2484, 0.9981, 0.3547], ["Si", 0.0055, 0.755, 0.3542], ["Si", 0.248, 0.5001, 0.3532], ["Si", 0.5037, 0.2568, 0.3531], ["Si", 0.7512, 0.9995, 0.3534], ["Si", 0.4978, 0.749, 0.354], ["Si", 0.7488, 0.4988, 0.355], ["Si", 0.125, 0.125, 0.3097], ["Si", 0.375, 0.375, 0.3097], ["Si", 0.125, 0.625, 0.3097], ["Si", 0.375, 0.875, 0.3097], ["Si", 0.625, 0.125, 0.3097], ["Si", 0.875, 0.375, 0.3097], ["Si", 0.625, 0.625, 0.3097], ["Si", 0.875, 0.875, 0.3097], ["Si", 0.0, 0.0, 0.2655], ["Si", 0.25, 0.25, 0.2655], ["Si", 0.0, 0.5, 0.2655], ["Si", 0.25, 0.75, 0.2655], ["Si", 0.5, 0.0, 0.2655], ["Si", 0.75, 0.25, 0.2655], ["Si", 0.5, 0.5, 0.2655], ["Si", 0.75, 0.75, 0.2655], ["Si", 0.125, 0.375, 0.2212], ["Si", 0.375, 0.125, 0.2212], ["Si", 0.125, 0.875, 0.2212], ["Si", 0.375, 0.625, 0.2212], ["Si", 0.625, 0.375, 0.2212], ["Si", 0.875, 0.125, 0.2212], ["Si", 0.625, 0.875, 0.2212], ["Si", 0.875, 0.625, 0.2212], ["Si", 0.0, 0.25, 0.177], ["Si", 0.25, 0.0, 0.177], ["Si", 0.0, 0.75, 0.177], ["Si", 0.25, 0.5, 0.177], ["Si", 0.5, 0.25, 0.177], ["Si", 0.75, 0.0, 0.177], ["Si", 0.5, 0.75, 0.177], ["Si", 0.75, 0.5, 0.177], ["Si", 0.125, 0.125, 0.1327], ["Si", 0.375, 0.375, 0.1327], ["Si", 0.125, 0.625, 0.1327], ["Si", 0.375, 0.875, 0.1327], ["Si", 0.625, 0.125, 0.1327], ["Si", 0.875, 0.375, 0.1327], ["Si", 0.625, 0.625, 0.1327], ["Si", 0.875, 0.875, 0.1327], ["Si", 0.996, 0.0035, 0.0904], ["Si", 0.255, 0.2465, 0.0887], ["Si", 0.0008, 0.4997, 0.0868], ["Si", 0.2506, 0.7479, 0.088], ["Si", 0.5023, 0.9967, 0.0883], ["Si", 0.7502, 0.2499, 0.0877], ["Si", 0.4975, 0.5008, 0.0886], ["Si", 0.757, 0.7431, 0.0884], ["Si", 0.1318, 0.3741, 0.0452], ["Si", 0.3789, 0.1194, 0.0428], ["Si", 0.1212, 0.8784, 0.0484], ["Si", 0.3712, 0.6207, 0.0421], ["Si", 0.6234, 0.3758, 0.0443], ["Si", 0.8725, 0.1225, 0.0433], ["Si", 0.6281, 0.8668, 0.0469], ["Si", 0.8828, 0.6251, 0.0388], ["Si", 0.0268, 0.2284, 0.0051], ["Si", 0.2232, 0.0173, 0.0033], ["Si", 0.9896, 0.7826, 0.9988], ["Si", 0.2724, 0.4705, 0.9974], ["Si", 0.4822, 0.2673, 0.0007], ["Si", 0.7684, 0.969, 0.0024], ["Si", 0.5145, 0.7338, 0.0023], ["Si", 0.7229, 0.5229, 0.0008], ["O", 0.2993, 0.1613, 0.6072], ["Nb", 0.0034, 0.0513, 0.6745], ["O", 0.1233, 0.8958, 0.8868], ["O", 0.0013, 0.6798, 0.7295], ["O", 0.7931, 0.1264, 0.8001], ["O", 0.3617, 0.6923, 0.6629], ["O", 0.6087, 0.1168, 0.7372], ["Be", 0.4136, 0.6505, 0.5196], ["O", 0.864, 0.0954, 0.7167], ["Be", 0.2182, 0.2047, 0.727], ["O", 0.7638, 0.9418, 0.6356], ["O", 0.9866, 0.976, 0.8265], ["O", 0.086, 0.6978, 0.6441], ["O", 0.077, 0.1585, 0.5599], ["O", 0.0128, 0.1297, 0.8903], ["Nb", 0.6955, 0.7203, 0.7477], ["O", 0.0703, 0.7696, 0.9549], ["O", 0.2059, 0.5186, 0.6176], ["O", 0.6155, 0.6813, 0.7989], ["O", 0.0796, 0.9952, 0.6204], ["Nb", 0.4588, 0.1559, 0.5956], ["O", 0.1811, 0.8029, 0.7168], ["O", 0.7681, 0.2014, 0.912], ["Be", 0.371, 0.5872, 0.8061], ["O", 0.938, 0.3542, 0.5412], ["O", 0.8697, 0.0606, 0.567], ["Nb", 0.0364, 0.7643, 0.8567], ["O", 0.6165, 0.6274, 0.9846], ["O", 0.5857, 0.1953, 0.8617], ["O", 0.7029, 0.7138, 0.4826], ["O", 0.9866, 0.5848, 0.5725], ["O", 0.9517, 0.492, 0.4851], ["O", 0.7691, 0.7354, 0.6843], ["O", 0.7154, 0.9553, 0.8682], ["O", 0.8424, 0.5148, 0.6477], ["Be", 0.0866, 0.0322, 0.8624], ["O", 0.3392, 0.6644, 0.766], ["Nb", 0.9124, 0.2248, 0.5845], ["Be", 0.1003, 0.7476, 0.7553], ["O", 0.5323, 0.0505, 0.651], ["Be", 0.0504, 0.7638, 0.6882], ["O", 0.1288, 0.6303, 0.459], ["O", 0.788, 0.2843, 0.4808], ["O", 0.4706, 0.4876, 0.8031], ["Nb", 0.0512, 0.9664, 0.5592], ["Be", 0.6491, 0.7724, 0.5215], ["O", 0.3744, 0.3636, 0.9864], ["O", 0.5417, 0.2166, 0.9554], ["Nb", 0.2385, 0.2116, 0.54], ["O", 0.5269, 0.3054, 0.6217], ["Nb", 0.9218, 0.2621, 0.9059], ["O", 0.2022, 0.1076, 0.8429], ["Be", 0.0353, 0.4735, 0.8498], ["O", 0.7001, 0.3099, 0.6902], ["Nb", 0.2488, 0.2559, 0.8245], ["O", 0.3696, 0.3699, 0.454], ["Be", 0.2629, 0.4867, 0.5735], ["O", 0.6152, 0.5651, 0.6499], ["O", 0.1653, 0.3928, 0.8576], ["O", 0.9281, 0.3917, 0.868], ["Nb", 0.3523, 0.764, 0.7194], ["O", 0.1848, 0.272, 0.7696], ["O", 0.7447, 0.4739, 0.9499], ["O", 0.9764, 0.3046, 0.9631], ["O", 0.5436, 0.7256, 0.7134], ["O", 0.4625, 0.5291, 0.9179], ["O", 0.4776, 0.5527, 0.4919], ["Be", 0.9748, 0.491, 0.5368], ["O", 0.2603, 0.9433, 0.9573], ["Nb", 0.0292, 0.5046, 0.6367], ["Be", 0.8005, 0.9225, 0.5833], ["O", 0.5624, 0.8079, 0.6308], ["O", 0.9241, 0.8436, 0.5737], ["O", 0.5073, 0.7584, 0.5387], ["Nb", 0.6084, 0.101, 0.9153], ["O", 0.6551, 0.3207, 0.7822], ["O", 0.1303, 0.111, 0.7058], ["Be", 0.7501, 0.6163, 0.6591], ["O", 0.642, 0.4808, 0.8566], ["O", 0.0269, 0.3546, 0.6142], ["Nb", 0.6293, 0.5557, 0.9117], ["O", 0.1249, 0.1233, 0.9877], ["Be", 0.6231, 0.933, 0.6404], ["O", 0.4099, 0.224, 0.7976], ["Be", 0.1518, 0.8681, 0.9349], ["O", 0.4554, 0.7998, 0.9612], ["Nb", 0.6705, 0.3911, 0.6409], ["O", 0.2258, 0.3753, 0.5475], ["O", 0.6225, 0.1244, 0.4554], ["O", 0.8742, 0.873, 0.9857], ["Nb", 0.2421, 0.7062, 0.6065], ["O", 0.6652, 0.7146, 0.8995], ["O", 0.2365, 0.9995, 0.5389], ["Be", 0.5312, 0.695, 0.6603], ["O", 0.1291, 0.785, 0.5641], ["Be", 0.5705, 0.822, 0.5812], ["O", 0.7609, 0.3133, 0.5968], ["O", 0.0565, 0.4667, 0.6962], ["O", 0.2265, 0.5099, 0.948], ["Be", 0.8839, 0.3659, 0.4957], ["O", 0.3133, 0.7608, 0.492], ["O", 0.4479, 0.9733, 0.4807], ["O", 0.4943, 0.9934, 0.5683], ["Be", 0.7413, 0.8162, 0.8792], ["O", 0.8656, 0.8712, 0.4533], ["O", 0.3804, 0.3437, 0.8687], ["Nb", 0.953, 0.5087, 0.7454], ["O", 0.3529, 0.2, 0.7085], ["O", 0.421, 0.2085, 0.5391], ["O", 0.0573, 0.6072, 0.8742], ["Be", 0.8284, 0.8533, 0.6672], ["Be", 0.4, 0.9133, 0.9421], ["O", 0.1052, 0.7641, 0.8032], ["O", 0.6947, 0.0097, 0.9591], ["O", 0.3384, 0.836, 0.5928], ["Be", 0.9999, 0.7251, 0.5721], ["Nb", 0.7731, 0.2156, 0.7445], ["O", 0.0232, 0.5041, 0.7974], ["O", 0.8621, 0.7843, 0.8541], ["O", 0.4056, 0.9315, 0.7291], ["O", 0.3109, 0.6095, 0.8514], ["O", 0.4723, 0.0011, 0.9131], ["Nb", 0.4695, 0.0812, 0.7086], ["O", 0.7831, 0.5716, 0.7489], ["O", 0.2115, 0.2016, 0.4797], ["O", 0.9258, 0.1769, 0.6432], ["O", 0.9601, 0.88, 0.6841], ["Nb", 0.379, 0.9042, 0.5311], ["Nb", 0.8217, 0.9684, 0.8183], ["O", 0.0223, 0.9873, 0.497], ["O", 0.326, 0.6075, 0.5606], ["O", 0.6955, 0.8514, 0.5594], ["Nb", 0.5356, 0.3162, 0.8232], ["Be", 0.5893, 0.5545, 0.8166], ["O", 0.7707, 0.8661, 0.7695], ["Nb", 0.2983, 0.4859, 0.891], ["O", 0.8888, 0.3396, 0.7461]]}, "definitions": "The barrier for holes is the channel's valence edge less the insulator's, and that for electrons is the insulator's conduction edge less the channel's. By our own rule, the glass's valence edge passes over one filled level for every 20 anions, which in oxides usually puts it 0.2 to 0.7 eV under the highest, and with nitrogen can put it further. Its conduction edge passes over up to as many empty levels that are spread over fewer than ten atoms.", "notes_on_the_results": {"why_null": "Most of this design's stacks have no gap, so charge can cross their interfaces and pin the line-up. The mean barriers are left null, as are those of each stack with no gap."}, "run_times": ["r²SCAN and HSE06 on the channel's crystal in our DFT code (8 atoms): 26 s on 16 vCPUs (Intel Xeon).", "melt, quench and vibrations of the glass with PET-MAD, 6 runs (110 atoms): 2,568 to 3,094 s each on 4 vCPUs (AMD EPYC).", "r²SCAN relaxation of the glass in our DFT code, 6 runs (110 atoms): 156 to 408 s each on 16 vCPUs (AMD EPYC, Intel Xeon).", "levels of the glass in our DFT code, once with HSE06 and twice with dielectric-dependent PBE0, 6 runs (110 atoms): 236 to 438 s each on 16 vCPUs (AMD EPYC, Intel Xeon).", "melt and quench of the insulator on the channel with PET-MAD, 10 runs (225 atoms): 705 to 1,757 s each on 16 vCPUs (AMD EPYC, Intel Xeon).", "r²SCAN relaxation of the stack in our DFT code, 10 runs (225 atoms): 147 to 414 s each on 16 vCPUs (AMD EPYC, Intel Xeon)."]}